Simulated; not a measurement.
{"material": "amorphous As₁₅Ge₁₃Se₇₂", "family": "infrared chalcogenide glasses", "design": {"base": "Se", "second": "As", "second_percent": 15, "third": "Ge", "third_percent": 13, "fourth": null, "fourth_percent": 0}, "nominal_atomic_percent": {"As": 15.0, "Ge": 13.0, "Se": 72.0}, "method": "One cell of this glass, which learned potentials quenched from the melt and DFT then relaxed. One cell's values scatter about the glass's. The melts were cooled under a load, which was chosen to bring six trial glasses near their measured densities. So fast a quench leaves more disorder than a real glass has, and the composition may really crystallise or unmix. VASP then calculated the cells in r²SCAN+rVV10 at one k-point, without spin. A cell counts as relaxed if no force is over 0.15 eV/Å. A learned potential proposes how the ions follow a strain or a field, and directions in which it slides are pinned. That can leave one cell's modulus a fifth too high. The moduli are Voigt's averages, an upper bound. Neighbours are counted within 0.4 Å of the sum of their covalent radii but not across four-membered rings, and their means are over the atoms. The mean bond length averages each kind of bond's median. The formation energy is from the elements' crystals and molecules, whose runs had their own cutoff and k-meshes, with no correction. The electrons' responses are plain r²SCAN's. The spectrum is of independent electrons on a finer mesh, with the empty bands raised by HSE06's shift. Tauc's line is fitted where α is 100,000 to 400,000 per cm. The index is at 1550 nm, from that spectrum alone. The index leaves out the defects' absorption, below the Tauc gap or under 0.25 eV in r²SCAN. A nearly gapless cell's index can be a fifth from the others'.", "check_against_measurements": {"summary": "Against measurements on chalcogenide films and glasses, this method's mean error, and its root-mean-square error in a change, were: density 3% low and 4% (32 cases, and 1 with no value); Young's modulus 14% low and 20% (32 cases); index 7% high and 11% (18 cases); dielectric constant κ 4% high and 24% (8 cases, and 2 with no value); Tauc gap 22% low and 29% (27 cases). Over amorphous materials of all sorts, they were 1% high and 2% for 50 bond lengths, and 1% high and 13% for 53 coordination numbers. Between like materials the Tauc gap did no better than predicting no change. There were too few cases to judge dielectric constant κ. No formation energy or thermal conductivity was compared.", "properties": {"density": {"bar": "met", "least_change_taken_as_resolved": "10%"}, "Young's modulus": {"bar": "missed, with an error in a change of 20%, against a bar of 13% and 44% for predicting no change", "least_change_taken_as_resolved": "22%"}, "refractive index": {"bar": "missed, with an error in a change of 11%, against a bar of 3.5% and 22% for predicting no change", "least_change_taken_as_resolved": "13%"}, "mean bond length": {"bar": "missed, with an error in a change of 2.7% among films, against a bar of 2% and 22% for predicting no change", "least_change_taken_as_resolved": "4%"}, "mean coordination number": {"bar": "missed, with an error in a change of 13% (15% among films), against a bar of 10% and 69% for predicting no change", "least_change_taken_as_resolved": "17%"}}, "failed": {"Tauc gap, between like materials": "an error in a change of 29%, against a bar of 9% and 24% for predicting no change"}}, "atoms_in_the_cell": {"As": 16, "Ge": 13, "Se": 74}, "density_g_per_cm3": 4.061, "youngs_modulus_gpa": 11.709, "mean_coordination": 2.408, "mean_bond_length_angstrom": 2.394, "formation_energy_ev_per_atom": -0.079, "static_dielectric_constant": 7.684, "refractive_index": 2.479, "tauc_gap_ev": 1.852, "bulk_modulus_gpa": 9.133, "shear_modulus_gpa": 4.551, "electronic_dielectric_constant": 6.122, "hse06_gap_between_levels_at_gamma_ev": 1.992, "failures": [], "structure_from_the_learned_potential": {"cubic_cell_side_angstrom": 14.715, "positions_angstrom": {"As": [[11.024, 6.922, 14.548], [0.228, 1.368, 0.677], [5.842, 12.163, 0.101], [7.0, 13.777, 11.741], [7.452, 6.979, 14.263], [2.437, 4.605, 4.312], [3.792, 2.074, 5.866], [13.799, 3.675, 9.705], [10.094, 14.06, 5.635], [0.869, 10.682, 6.864], [11.127, 0.003, 11.151], [12.888, 6.822, 10.243], [8.895, 11.737, 9.481], [8.368, 2.014, 11.648], [2.867, 14.499, 8.283], [10.156, 9.912, 4.492]], "Ge": [[14.312, 10.896, 1.144], [12.202, 3.504, 14.624], [2.936, 7.633, 12.347], [13.404, 11.379, 9.398], [8.036, 5.754, 6.271], [8.943, 7.069, 3.078], [2.684, 10.844, 13.771], [7.099, 12.545, 6.465], [6.874, 11.633, 3.036], [2.126, 10.401, 10.188], [14.206, 4.258, 2.925], [5.536, 5.391, 11.875], [12.316, 12.923, 3.245]], "Se": [[10.592, 6.578, 7.971], [6.245, 6.026, 4.711], [14.501, 7.503, 14.481], [12.577, 1.758, 6.959], [7.725, 14.644, 5.542], [0.975, 9.125, 5.042], [4.983, 7.576, 11.123], [12.618, 8.221, 13.296], [13.693, 4.836, 5.189], [9.106, 11.429, 7.113], [2.262, 1.794, 12.624], [10.229, 9.832, 10.068], [8.472, 7.597, 7.713], [12.216, 11.139, 4.865], [8.369, 5.584, 1.312], [7.626, 0.523, 9.916], [12.51, 13.161, 8.108], [11.04, 0.197, 3.53], [10.635, 8.604, 2.512], [12.021, 4.566, 2.019], [13.114, 0.021, 9.765], [11.418, 1.217, 0.008], [1.429, 3.155, 9.416], [10.298, 1.26, 7.148], [1.176, 7.092, 6.227], [2.25, 13.655, 6.081], [5.86, 12.672, 8.541], [12.178, 11.959, 1.075], [6.472, 13.664, 1.881], [2.288, 5.384, 12.768], [5.645, 11.326, 5.049], [1.384, 5.603, 2.369], [3.267, 8.662, 14.475], [7.601, 3.793, 7.547], [9.193, 11.843, 3.438], [0.694, 12.292, 10.291], [5.683, 2.983, 4.618], [2.919, 10.038, 7.996], [8.565, 0.149, 13.242], [5.1, 3.642, 10.296], [14.562, 13.697, 3.459], [3.51, 12.413, 0.588], [0.192, 2.005, 3.007], [13.615, 5.599, 8.251], [10.872, 4.859, 13.204], [4.216, 3.753, 2.919], [14.106, 5.208, 11.569], [4.332, 4.929, 13.853], [9.344, 8.285, 13.555], [2.572, 1.73, 0.252], [4.857, 1.025, 7.766], [3.237, 14.502, 11.955], [10.633, 2.333, 10.913], [0.353, 11.374, 13.66], [14.293, 8.617, 1.812], [5.474, 4.678, 8.258], [1.128, 8.434, 11.045], [11.936, 10.966, 11.233], [5.353, 0.298, 12.952], [0.887, 11.656, 3.013], [12.644, 0.129, 13.057], [3.673, 0.067, 4.565], [6.7, 10.72, 9.571], [11.883, 3.373, 5.351], [9.87, 5.639, 4.756], [7.743, 5.213, 12.629], [10.643, 5.91, 10.256], [6.301, 10.092, 1.361], [1.196, 1.458, 7.753], [3.845, 11.13, 11.664], [7.053, 8.15, 4.047], [13.818, 9.489, 8.059], [14.507, 3.431, 14.208], [3.353, 6.497, 5.542]]}}, "structure_relaxed_by_dft": {"cubic_cell_side_angstrom": 14.836, "positions_angstrom": {"As": [[11.178, 6.953, 14.651], [0.332, 1.398, 0.621], [5.839, 12.095, 0.094], [7.137, 13.913, 11.687], [7.582, 7.046, 14.47], [2.416, 4.684, 4.36], [3.794, 1.806, 5.552], [14.179, 3.678, 10.173], [10.192, 14.178, 5.653], [0.672, 10.707, 6.879], [11.269, 0.02, 11.149], [12.9, 6.821, 10.289], [8.862, 11.749, 9.59], [8.526, 2.072, 11.673], [2.815, 0.242, 8.432], [10.19, 10.071, 4.492]], "Ge": [[14.481, 11.024, 1.086], [12.333, 3.507, 14.724], [2.955, 7.697, 12.335], [13.433, 11.442, 9.522], [8.146, 5.858, 6.383], [9.084, 7.079, 3.166], [2.653, 10.941, 13.73], [7.171, 12.656, 6.559], [6.918, 11.652, 3.091], [2.059, 10.503, 10.181], [14.319, 4.242, 2.96], [5.601, 5.476, 12.002], [12.485, 13.015, 3.259]], "Se": [[10.735, 6.52, 8.078], [6.287, 6.212, 4.934], [14.679, 7.594, 14.567], [12.646, 1.751, 7.1], [7.787, 14.736, 5.59], [0.671, 8.98, 5.197], [5.007, 7.602, 11.11], [12.769, 8.234, 13.353], [13.778, 4.777, 5.227], [9.194, 11.573, 7.2], [2.511, 1.873, 12.758], [10.271, 9.868, 10.148], [8.749, 7.758, 7.696], [12.255, 11.286, 4.914], [8.553, 5.631, 1.348], [7.691, 0.611, 9.919], [12.567, 13.193, 8.164], [11.223, 0.175, 3.59], [10.781, 8.642, 2.621], [12.141, 4.516, 2.034], [13.248, 14.82, 9.73], [11.589, 1.201, 14.774], [1.72, 3.581, 9.846], [10.369, 1.227, 7.185], [1.145, 7.069, 6.485], [1.83, 14.219, 6.302], [5.873, 12.774, 8.614], [12.341, 12.074, 1.073], [6.442, 13.637, 1.858], [2.283, 5.483, 12.891], [5.799, 11.325, 5.151], [1.322, 5.693, 2.441], [3.306, 8.783, 14.439], [7.688, 3.908, 7.663], [9.255, 11.947, 3.302], [0.614, 12.38, 10.366], [5.655, 2.936, 4.549], [2.8, 10.201, 7.951], [8.747, 0.141, 13.175], [5.266, 3.705, 10.414], [14.747, 13.727, 3.518], [3.501, 12.453, 0.475], [0.189, 1.984, 2.978], [13.676, 5.355, 8.494], [10.944, 4.868, 13.352], [4.23, 3.959, 2.944], [14.12, 5.435, 11.853], [4.355, 5.073, 13.962], [9.469, 8.321, 13.696], [2.659, 1.908, 0.292], [4.895, 1.068, 7.598], [3.352, 14.612, 12.192], [10.78, 2.36, 10.893], [0.32, 11.484, 13.682], [14.43, 8.74, 1.748], [5.549, 4.76, 8.367], [1.145, 8.469, 11.009], [11.926, 11.035, 11.342], [5.516, 0.177, 13.097], [0.89, 11.661, 3.021], [12.81, 0.19, 13.045], [3.562, 14.376, 4.73], [6.668, 10.735, 9.521], [11.987, 3.279, 5.381], [9.901, 5.529, 4.797], [7.788, 5.25, 12.844], [10.623, 5.947, 10.398], [6.208, 10.08, 1.497], [1.422, 2.175, 7.95], [3.803, 11.248, 11.617], [7.194, 8.206, 4.084], [13.865, 9.515, 8.237], [14.644, 3.474, 14.295], [3.287, 6.559, 5.684]]}}, "run_times": ["melt and quench on a learned NEP in LAMMPS, and an anneal on PET-MAD-S 1.6, 6 runs (97 to 103 atoms): 1,131 to 1,295 s each on 4 vCPUs (AMD EPYC).", "r²SCAN+rVV10 relaxation in VASP, 6 runs (97 to 103 atoms): 357 to 1,178 s each on 16 vCPUs (AMD EPYC, Intel Xeon).", "r²SCAN response to a field in VASP, 4 runs (97 to 103 atoms): 1,374 to 2,549 s each on 16 vCPUs (AMD EPYC).", "r²SCAN+rVV10 force constants in VASP, 4 runs (97 to 103 atoms): 821 to 908 s each on 16 vCPUs (AMD EPYC, Intel Xeon).", "r²SCAN+rVV10 elastic constants in VASP, 6 runs (97 to 103 atoms): 973 to 1,390 s each on 16 vCPUs (AMD EPYC, Intel Xeon).", "HSE06 levels in VASP, 4 runs (97 to 103 atoms): 171 to 252 s each on 16 vCPUs (AMD EPYC).", "r²SCAN optical spectrum in VASP, 4 runs (97 to 103 atoms): 403 to 801 s each on 16 vCPUs (AMD EPYC, Intel Xeon)."]}